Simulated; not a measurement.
{"property": "core-level binding energies and their shifts (XPS)", "surface": "bare Ir(111)", "species": "HCOOH (formic acid), adsorbed whole. 1 of its O is bonded to 1 Ir of the surface.", "structure_from": "r²SCAN+rVV10 in our DFT code relaxed it, after a search with a learned potential. It's the lowest structure found in which the adsorbate stays whole, and its reactions, which may lead lower, weren't searched for. In that functional it lies at -0.89 eV from the clean slab and the free adsorbate.", "series": ["Core levels after adsorption of the carboxylic acids, RCOOH, on bare Ir(111), changing the group R", "Core levels after adsorption of HCOOH on the close-packed faces of bare metals, changing the metal"], "slab": "The slab was cut from the bulk crystal, with 4 atomic layers. The lowest 2 are held at the bulk's places. Here its cell has 64 Ir, 2 O, C and 2 H in all, on 1.02 nm², which makes 0.98 of the added species per nm².", "definition": "A binding energy is the energy that takes one electron out of that atom's core shell, with the other electrons relaxed and the nuclei held, as in the main line of an X-ray photoelectron spectrum (XPS). It counts from the Fermi level. For a shift from a gas, the clean face's work function is added. A shift is this line less the other, so that a positive one is a higher binding energy. Its initial-state part is the change in the depth of the shell's Kohn–Sham level without a hole, and its final-state part is the rest, which is negative where the hole is better screened. Satellites, multiplets and vibrations are left out.", "method": "Plane-wave PAW DFT in VASP 6.6.1, in r²SCAN, RPBE and PBEsol, all on that one structure, with a cutoff of 450 eV, real-space projectors, Gaussian smearing of 0.15 eV, a shifted 3×3 mesh, and the Coulomb kernel cut off across the vacuum. The PAW files are Ir, O, C and H. Each energy is the difference of two self-consistent total energies, with and without the hole (ΔSCF). The hole is spherical and has no spin, and the rest of the core is frozen. The runs have no spin. The electron goes to the Fermi level. Our own classical correction, for a charge and its mirror image with the calculated dipole, takes out the repulsion of the hole's periodic images. Charges are Bader's, from critic2, and count the hole's own. They're only a rough guide to a shift, since a hole makes its atom's basin swell, and the border between two atoms of one element moves easily. So a species' gain of Bader electrons overstates what the hole draws from the slab, most of all where its atom is bonded to the surface. A bond here is a distance within about 0.4 Å of the sum of two covalent radii.", "scale": "The calculation gives only differences, so each functional is made to match one measured line of each element, which no shift depends on: O 1s at 539.9 eV in H2O gas (as given by Ozaki et al., 2016); C 1s at 290.84 eV in CH4 gas (as given by Wang and Chong, 2025); Ir 4f7/2 at 60.8 eV from the Fermi level in iridium (as given by the X-Ray Data Booklet).", "known_errors": "Our lab check was on faces of metals, clean and with atoms or small molecules. r²SCAN missed 19 measured shifts of the substrate's own top atoms by 0.07 eV on average, or 20% of their mean size (RPBE by 0.06 eV and PBEsol by 0.06 eV), and by 0.1 at most, and had the right sign in 15 of the 15 of 0.2 eV or more. It missed 34 binding energies by 0.20 eV on average, or 0.05% (RPBE by 0.26 eV and PBEsol by 0.27 eV), and by 0.7 at most. In a change of those from one species or surface to another it missed by 0.29 eV, or 23% of the changes' mean size. That met our own marks. On the molecules by which we chose the PAW files, r²SCAN's shifts differed on average from those of all-electron PySCF, whose whole core relaxes, by 0.03 eV for O (2%; 8 molecules; 0.05 eV in the final-state part alone) and 0.05 eV for C (1%; 10 molecules; 0.03 eV in the final-state part alone). No all-electron calculation has tested the frozen core of Ir. In tests on Al, Cu or Ru, a line moved by 0.02 eV on average and 0.07 at most with the holes twice as far apart, at the same coverage (6 holes, in PBEsol); by 0.01 eV on average and 0.02 at most with a finer k-mesh (6 holes, in PBEsol); by 0.04 eV on average and 0.14 at most with a cutoff of 600 eV and exact projectors (6 holes, in r²SCAN). At the top of a tall species the holes' distance moved one by 0.11 eV. No thicker slab of a metal was tested. No shift of a surface species from a free molecule was checked against measurements, and such a one also has the error of the face's vacuum level. The lines are for this coverage, and include the field of the species in the other cells. In three PBEsol tests outside metals, a quarter of the coverage moved a line by 0.14 to 0.37 eV, or 14 to 27% of the species' change to the vacuum level. A line also depends on its structure: bonds 0.02 Å shorter moved one molecule's Hf 4f by 0.22 eV.", "substrate": {"about": "Its own lines are of a hole in a supercell of 64 atoms of the bulk crystal, at the slab's calculated lattice. The scales' crystals have lattices of their own, so even a pure metal's line can differ a little from the one that sets its scale.", "binding_energy_eV": {"Ir 4f7/2": {"r²SCAN": 60.81, "RPBE": 60.81, "PBEsol": 60.81}}, "clean_face's_work_function_eV": {"r²SCAN": 5.56, "RPBE": 5.35, "PBEsol": 5.64}, "work_function_with_the_species_in_r²SCAN_eV": 4.8}, "lines": [{"line": "O 1s", "atom": "O1", "which_is": "O in HCOOH, bonded to C, and to Ir of the surface", "atoms_like_it_with_itself": 1, "bond_lengths_ang": {"C": [1.23], "surface Ir": [2.16]}, "height_over_the_clean_face's_outermost_heavy_atom_ang": 2.2, "binding_energy_eV": {"r²SCAN": 532.25, "RPBE": 532.16, "PBEsol": 532.26}, "shifts": [{"from": "free HCOOH's O bonded to C", "eV": {"r²SCAN": -1.06, "RPBE": -1.28, "PBEsol": -1.06}, "initial-state_part_in_r²SCAN_eV": 2.37, "final-state_part_in_r²SCAN_eV": -3.43}], "in_r²SCAN": {"bader_charge_without_and_with_the_hole_e": [-1.15, -0.72], "species'_gain_of_bader_electrons_with_the_hole": 0.59, "correction_for_the_hole's_images_already_included_eV": -0.02}}, {"line": "C 1s", "atom": "C2", "which_is": "C in HCOOH, bonded to H and 2 O", "atoms_like_it_with_itself": 1, "bond_lengths_ang": {"H": [1.09], "O": [1.23, 1.29]}, "height_over_the_clean_face's_outermost_heavy_atom_ang": 3.1, "binding_energy_eV": {"r²SCAN": 287.54, "RPBE": 287.31, "PBEsol": 287.39}, "shifts": [{"from": "free HCOOH's C bonded to H and 2 O", "eV": {"r²SCAN": -2.63, "RPBE": -2.77, "PBEsol": -2.56}, "initial-state_part_in_r²SCAN_eV": 1.67, "final-state_part_in_r²SCAN_eV": -4.3}], "in_r²SCAN": {"bader_charge_without_and_with_the_hole_e": [1.62, 0.39], "species'_gain_of_bader_electrons_with_the_hole": 0.89, "correction_for_the_hole's_images_already_included_eV": -0.01}}, {"line": "O 1s", "atom": "O3", "which_is": "O in HCOOH, bonded to H and C", "atoms_like_it_with_itself": 1, "bond_lengths_ang": {"H": [1.01], "C": [1.29]}, "height_over_the_clean_face's_outermost_heavy_atom_ang": 3.0, "binding_energy_eV": {"r²SCAN": 533.23, "RPBE": 533.16, "PBEsol": 533.14}, "shifts": [{"from": "free HCOOH's O bonded to H and C", "eV": {"r²SCAN": -1.96, "RPBE": -2.14, "PBEsol": -1.98}, "initial-state_part_in_r²SCAN_eV": 1.31, "final-state_part_in_r²SCAN_eV": -3.27}], "in_r²SCAN": {"bader_charge_without_and_with_the_hole_e": [-1.22, -0.79], "species'_gain_of_bader_electrons_with_the_hole": 0.6, "correction_for_the_hole's_images_already_included_eV": -0.03}}, {"line": "Ir 4f7/2", "atom": "Ir4", "which_is": "surface Ir bonded to 9 Ir, and to O of the species", "atoms_like_it_with_itself": 1, "bond_lengths_ang": {"Ir": "2.72 to 2.74", "species O": [2.16]}, "height_over_the_clean_face's_outermost_heavy_atom_ang": 0.1, "binding_energy_eV": {"r²SCAN": 60.68, "RPBE": 60.67, "PBEsol": 60.69}, "shifts": [{"from": "the substrate's own line", "eV": {"r²SCAN": -0.13, "RPBE": -0.14, "PBEsol": -0.12}, "initial-state_part_in_r²SCAN_eV": -0.16, "final-state_part_in_r²SCAN_eV": 0.03}], "in_r²SCAN": {"bader_charge_without_and_with_the_hole_e": [0.14, -0.02], "correction_for_the_hole's_images_already_included_eV": 0.0}}], "agreement_of_the_functionals": {"shifts_whose_sign_they_agree_on": 4, "shifts_whose_sign_they_disagree_on": 0, "their_mean_span": "0.16 eV, or 11% of the shifts' mean size"}, "clean_face's_top_atoms'_binding_energies_in_r²SCAN_eV": ["Ir bonded to 9 Ir, 0.0 Å deep: 60.34", "Ir bonded to 12 Ir, 2.2 Å deep: 60.96"], "structure": {"about": "In Å, with z along the outward normal. The atoms with lines are numbered, and the rest of the species and the slab's nearest atoms follow.", "cell_ang": [[10.844, 0.0, 0.0], [-5.422, 9.391, 0.0], [0.0, 0.0, 21.0]], "atoms": ["O1 0.00 0.00 0.00", "C2 0.72 -0.41 0.91", "O3 1.85 -1.04 0.80", "Ir4 0.23 -0.12 -2.14", "H 2.09 -1.17 -0.17", "H 0.42 -0.25 1.94", "Ir 2.96 -0.12 -2.22", "Ir 1.60 -2.49 -2.22", "Ir -1.12 0.66 -4.37", "Ir 0.23 -1.68 -4.37", "Ir 1.57 0.65 -4.37", "Ir 1.59 2.24 -2.23", "Ir -1.14 -2.48 -2.23", "Ir -1.13 2.25 -2.23", "Ir -2.51 -0.13 -2.23", "Ir 4.30 -2.47 -2.22"]}, "run_times": ["the ground state of a slab in VASP, in PBEsol and then RPBE and then r²SCAN (69 atoms): 1,759 s on 16 vCPUs (AMD EPYC).", "a core hole of a slab in VASP, in PBEsol and then RPBE and then r²SCAN, 4 runs (69 atoms): 1,619 to 3,317 s each on 16 vCPUs (AMD EPYC)."]}